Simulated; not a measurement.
{"formula": "V3W2Mo3", "space_group": "Immm", "property": "Bader charges", "method": {"name": "r²SCAN, with Bader's analysis of the density", "program": "our DFT code", "known_error": "In our tests on over 100 crystals, our DFT code's and VASP's mean charges of an element differed by 0.01 e in the median, and by about 0.3 e at most, in perchlorates, where our DFT code's match a calculation with all the electrons."}, "notes": ["Sites are numbered by element in the order of the structure's list, and are given only where an element's atoms differ by 0.05 e or more.", "A Bader charge is not an oxidation state: in a salt it's usually smaller, and in an alloy it also counts how the atoms share the space.", "Our own script averages the atoms' charges, and gives any maximum of the density on a bond between two like atoms of a non-metal or metalloid to those atoms.", "Electrons between the atoms, as in an electride, count as an atom's unless the density has a maximum there.", "The values leave out spin–orbit coupling."], "values": {"mean_charges_e": {"V": 0.7, "W": -0.31, "Mo": -0.49}, "charges_of_unlike_sites_e": {"V1": 0.65, "V2": 0.72, "Mo1": -0.66, "Mo2": -0.41}, "mean_basin_volumes_Å3": {"V": 10.7, "W": 16.9, "Mo": 17.4}}, "structure": {"cell": {"a": 3.095, "b": 4.387, "c": 17.381}, "sites": [["V", "2a", 0, 0, 0], ["V", "4j", 0.5, 0, 0.3777], ["W", "4i", 0, 0, 0.2494], ["Mo", "2c", 0.5, 0.5, 0], ["Mo", "4j", 0.5, 0, 0.1232]], "relaxed_in": "r²SCAN", "starting_structure": "a calculated one from the Alexandria database"}, "ground_state": {"method": "r²SCAN", "program": "our DFT code", "energy_above_hull_meV_per_atom": 7, "magnetic_order": "none"}, "run_times": {"this_property": ["Our DFT code, r²SCAN single point with Bader charges (8 atoms, 768 k-points): 49 s on 4 vCPUs (AMD EPYC)."]}}